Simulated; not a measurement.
{"formula": "Al2Ge2O7", "space_group": "C2/c", "property": "quasiparticle band gap", "method": {"name": "G₀W₀ from r²SCAN, without phonons or spin–orbit coupling, but for the values that name the coupling", "program": "dft", "known_error": "In our tests on 11 crystals to which it gave over 7 eV, G₀W₀ from r²SCAN missed the measured band gap by 0.45 eV on average and by up to 0.9, and was too wide in all five oxides and too narrow in three of four fluorides."}, "notes": ["For the gap with spin–orbit coupling, each band edge is moved as the coupling moves it in r²SCAN.", "Excitons absorb light below this gap: by some tens of meV in a covalent semiconductor, by up to several tenths of an eV in an oxide, and by 1 to 4 eV where molecular ions or separate groups, such as NO₂⁻ or VO₄³⁻, hold them.", "The DFT code gives the quasiparticle levels, and our own scripts extrapolate them in plane waves and k-points and interpolate them onto a denser mesh of k-points.", "Coordinates of k are in the reciprocal axes of the conventional cell."], "caution": "Some of these results are doubtful; see the notes after them.", "values": {"band_gap_eV": 7.01, "gap_type": "direct, or nearly so", "valence_top_at": "Γ", "conduction_bottom_at": "Γ", "least_direct_gap_eV": 7.01, "numerical_error_eV": 0.08, "quasiparticle_weight_at_valence_top": 0.8, "quasiparticle_weight_at_conduction_bottom": 0.85, "gap_between_the_same_states_in_r²SCAN_eV": 4.43, "gap_between_the_same_states_with_bare_exchange_eV": 14.5, "band_gap_with_spin_orbit_eV": 7.01, "least_direct_gap_with_spin_orbit_eV": 7.01}, "structure": {"cell": {"a": 7.159, "b": 7.742, "c": 9.716, "beta": 110.5}, "sites": [["Al", "8f", 0.1706, 0.0769, 0.4788], ["Ge", "8f", 0.2406, 0.2518, 0.7945], ["O", "4e", 0, 0.6657, 0.25], ["O", "8f", 0.1008, 0.0831, 0.1026], ["O", "8f", 0.2111, 0.2723, 0.3714], ["O", "8f", 0.2135, 0.4314, 0.1016]], "relaxed_in": "r²SCAN", "starting_structure": "a measured one from the Crystallography Open Database"}, "ground_state": {"method": "r²SCAN", "program": "dft", "energy_above_hull_meV_per_atom": 28, "band_gap_eV": 4.43, "magnetic_order": "none"}, "notes_on_the_results": {"notes": ["Other k-points, in another valley or along a flat band, lie so near an edge in energy that whether the gap is direct is too close to tell. Taken at face value, the valence band is 0.02 eV lower at a point near k = (0.11, 0.11, 0.28) than at Γ.", "On 32 k-points, with the screening and the empty bands cut off at 100 eV, G₀W₀'s gap is an unconverged 6.62 eV. Extrapolating the mesh, from 9 and 32 points, changes that by −0.01 eV. Extrapolating the basis, by runs with harder PAW files and cutoffs of up to 260 eV on a coarser mesh, and by a remainder that is fitted to higher cutoffs in small cells, changes it by +0.40 eV. The numerical error is about ±0.08 eV, mostly from the basis.", "Spin–orbit coupling changes r²SCAN's gap by under 0.02 eV."]}, "run_times": {"this_property": ["G₀W₀@r²SCAN quasiparticle energies with their ground state, 4 runs (22 atoms): from 11 s (3 k-points, 649 bands, 100 eV screening cutoff) to 34 s (3 k-points, 1,306 bands, 165 eV screening cutoff) on 4 vCPUs, summing to 90 s.", "G₀W₀@r²SCAN quasiparticle energies with their ground state, 2 runs (22 atoms): 29 s (3 k-points, 2,493 bands, 260 eV screening cutoff) and 44 s (32 k-points, 649 bands, 100 eV screening cutoff) on 16 vCPUs.", "r²SCAN single point with band energies, 2 runs (22 atoms, 45 k-points): 6 s (bands at 1 k-point) and 9 s (bands at 12 k-points) on 4 vCPUs.", "r²SCAN+SOC single point with band energies (22 atoms, 45 k-points, with a search for the band edges over many further k-points): 26 s on 16 vCPUs (Intel Xeon).", "Together these used 33 vCPU-minutes."]}}